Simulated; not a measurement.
{"formula": "YHfCu2", "space_group": "P4/mmm", "property": "relaxed structure and formation energy", "method": {"name": "r²SCAN", "program": "dft", "known_error": "On alloys and other crystals with few anions or none in our tests, it missed measured formation enthalpies by 0.05 eV per atom and volumes by 1.5% on average. Its competing phases and elements may have used any of our builds. Put on one zero, their energies agreed within 0.13 meV per atom in nine of ten, but about one magnetic run in fifty ended in another state."}, "notes": ["A learned potential took the relaxation's first steps, and DFT finished it. No distortion of lower symmetry was looked for, except any that an order of spins or orbitals brings, so the crystal may be unstable against one.", "The values with spin–orbit coupling rest on a further run, with no atom moved. All the others leave it out.", "The hull is built from a list of measured and predicted phases of these elements, in the same method. Most of those were relaxed by a learned potential and then loosely by DFT, which in a few left the potential's cell as it was.", "In our tests the cohesive energies of 22 transition metals missed by 0.4 eV per atom on average, and a compound carries its elements' errors in proportion.", "The states at the Fermi level are averaged over about 0.1 eV.", "The formation energy is relative to hcp Y (ferromagnetic in r²SCAN, unlike the real metal; the moments lower that metal by about 40 meV per Y atom), hcp Hf and fcc Cu.", "Our list of phases has no other structure of this formula, so none was compared."], "values": {"formation_energy_eV_per_atom": -0.151, "energy_above_hull_meV_per_atom": 59, "cohesive_energy_eV_per_atom": 4.72, "band_gap_eV": 0.0, "states_at_fermi_level_per_eV_per_atom": 0.79, "unenhanced_sommerfeld_coefficient_mJ_per_K2_per_mol_of_atoms": 1.86, "density_g_per_cm3": 8.75, "volume_Å3_per_atom": 18.72, "magnetic_order": "none", "formation_energy_with_spin_orbit_eV_per_atom": -0.154, "band_gap_with_spin_orbit_eV": 0.0, "states_at_fermi_level_with_spin_orbit_per_eV_per_atom": 0.8, "dimensions_of_bonding": 3, "is_polar": false, "nearest_neighbours_Å": {"Hf–Cu": 2.74, "Y–Cu": 3.08}, "neighbours": {"Y": "8 Cu at 3.08 Å, 4 Y at 3.34 Å and 2 Hf at 3.36 Å", "Hf": "8 Cu at 2.74 Å, 4 Hf at 3.34 Å and 2 Y at 3.36 Å", "Cu": "4 Hf at 2.74 Å, 5 Cu (1 at 2.77 and 4 at 3.34 Å) and 4 Y at 3.08 Å"}, "lowest_mixture_of_other_formulas": [{"formula": "YCu", "space_group": "Pnma", "share_of_atoms": 0.5, "formation_energy_eV_per_atom": -0.242, "structure_is_from": "the Materials Project"}, {"formula": "Hf7Cu10", "space_group": "Cmce", "share_of_atoms": 0.327, "formation_energy_eV_per_atom": -0.19, "structure_is_from": "the Materials Project"}, {"formula": "Hf2Cu", "space_group": "I4/mmm", "share_of_atoms": 0.173, "formation_energy_eV_per_atom": -0.153, "structure_is_from": "the Materials Project"}], "energy_above_that_mixture_meV_per_atom": 59}, "structure": {"cell": {"a": 3.337, "c": 6.724}, "sites": [["Y", "1a", 0, 0, 0], ["Hf", "1b", 0, 0, 0.5], ["Cu", "2h", 0.5, 0.5, 0.2939]], "relaxed_in": "r²SCAN", "before_relaxation": {"source": "a calculated one from the Alexandria database", "space_group": "P4/mmm", "cell": {"a": 3.364, "c": 6.733}, "sites": [["Y", "1a", 0, 0, 0], ["Hf", "1b", 0, 0, 0.5], ["Cu", "2h", 0.5, 0.5, 0.2926]]}}, "notes_on_the_results": {"notes": ["No lower state came from starting with parallel or opposed spins."]}, "run_times": {"relaxation_and_ground_state": ["The learned potential PET-MAD, first guess at the structure, which DFT may not use (4 atoms): 10 s on 4 vCPUs (Intel Xeon).", "r²SCAN single point, 11 runs: from 3 s (4 atoms, 486 k-points, light settings) to 27 s (8 atoms, 256 k-points, spin-polarised, light settings) on 4 vCPUs (AMD EPYC), summing to 2.0 min.", "r²SCAN relaxation (4 atoms, 486 k-points, 5 steps): 13 s on 4 vCPUs (AMD EPYC).", "r²SCAN relaxation (4 atoms, 2,744 k-points, 5 steps): 12 s on 16 vCPUs (Intel Xeon).", "r²SCAN single point with band energies (4 atoms, 576 k-points, bands at 270 k-points): 8 s on 4 vCPUs (AMD EPYC).", "r²SCAN single point with density of states (4 atoms, 1,728 k-points): 13 s on 4 vCPUs (AMD EPYC).", "r²SCAN+SOC single point with density of states (4 atoms, 1,728 k-points): 14 s on 16 vCPUs (AMD EPYC).", "Together these used 18 vCPU-minutes."]}}